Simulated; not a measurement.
{"material": "amorphous SiO₂/largely crystalline HfO₂ with an oxide layer of 75% Li and 25% Sr", "family": "dipole layers between amorphous silica and largely crystalline hafnia", "design": {"dopant": "Sr", "codopant": "Li", "share": 75}, "added_cations_1e14_per_cm2": {"Li": 5.44, "Sr": 1.81}, "method": "Learned potentials made this structure. NEP89 quenched the two films, and PET-MAD relaxed them, and then, with every mass set to 25 u, melted the middle of the stack at 5000 K, held it at 3200 K for 4.5 ps, cooled it to 1400 K in 9 ps and then to 100 K, and relaxed it. r²SCAN at 500 eV (PAW, Γ point, dipole correction) then relaxed it for up to 12 steps, towards 0.12 eV/Å. Atoms tagged 0 stayed where the potentials put them, and those tagged 2 moved as one body. The undoped stacks' and crystalline oxides' values were calculated beforehand in the DFT code, with the same PAW files. A threshold shift is the vacuum step of a blank, which is the same stack with a layer of HfO₂, less this stack's.", "check_against_measurements": "This method missed its check: for six elements, differences between mean shifts were 0.32 V off, where 0.25 was allowed and predicting no change gives 0.44. That supports a large change's direction, and not its size. The other quantities are unchecked. No measured shift was compared for Li. Measured with Sr alone, in other stacks: the most negative of five caps of unknown dose (Kirsch et al., Applied Physics Letters, 2008), whose shifts were 0.25 to 0.6 V in size (Sivasubramani et al., VLSI Symposium 2007).", "limits": "There is no silicon channel, gate metal or fixed charge, and the layer was put at the interface by hand. The potentials have no explicit long-range electrostatics. PET-MAD's energies favour large dipoles more than r²SCAN's do, so it probably exaggerates differences between layers. The slab's free faces can set its gap. The melt's height is fixed by an assumed volume for each oxide, which the added thickness mostly repeats.", "note": "This is one small glass. Its step scatters from glass to glass by 0.6 to 1.2 V, depending on the layer, so only the mean of many is a prediction. A state's shares are as the DFT code divides it among the atoms, and another division would give other shares.", "zero_of_the_shifts": "The blank only adds HfO₂ to HfO₂, which should shift nothing, yet its vacuum step lies 0.26 ± 0.05 V from that of the stack with no layer, for an unknown cause. So the zero of these shifts is unsure by about that much, and those from the blank were mostly more negative than the measured ones.", "threshold_shift_of_all_cells_V": {"mean": -1.035, "standard_error": 0.076, "cells": 128, "mean_from_the_stack_with_no_layer": -0.77}, "r2SCAN": {"vacuum_step_hafnia_less_silica_eV": 0.783, "slab_gap_eV": 3.328, "highest_filled_state_shares": {"O": 0.94, "Si": 0.0, "Hf": 0.06, "Li": 0.0, "Sr": 0.0}, "lowest_empty_state_shares": {"O": 0.69, "Si": 0.26, "Hf": 0.0, "Li": 0.04, "Sr": 0.0}, "threshold_shift_V": -2.612, "largest_force_left_eV_per_angstrom": 0.203, "dopants": {"Li": {"effective_coordination_number": 2.51, "oxygen_bond_angstrom": 1.899, "share_of_its_oxygens_on_Si": 0.93, "share_of_its_oxygens_on_Hf": 0.43}, "Sr": {"effective_coordination_number": 5.83, "oxygen_bond_angstrom": 2.565, "share_of_its_oxygens_on_Si": 0.46, "share_of_its_oxygens_on_Hf": 0.85}}, "Si_O_Si_bridges": 40, "oxygens_on_one_Si": 16, "O_O_bonds": 0}, "structure_from_the_learned_potentials": {"cell_angstrom": [10.5, 10.5, 28.0], "elements": "O O Si O O Si O O O O Si Si O Si O O Si Si Si O Si O O O Si Si O O O O Si Si O O O O Si O O O O O Si O Si Si O Si O O O O Si O O O O O O O O Si O Si Si Si O O Si O O O O O Hf O O O O O O Hf Hf Hf Hf O Hf Hf O O O O O O O Hf O Hf O O O O O O Hf O Hf Hf O O Hf O Hf O O O O O Hf Hf Hf O O Hf O O O Hf O O O Hf Hf O O Hf O O O O Hf Hf O O Li Sr Li Li O O O Li Sr O Li Li O", "tags": "1001110011011110011100101001010001101000000101000011000101100111111101012112212121111221111122222121122112221122212211111111222211122122121122221111111111111", "positions_angstrom": [[8.747, 3.461, 9.688], [4.109, 6.675, 7.457], [1.584, 4.051, 7.98], [8.075, 2.676, 14.858], [10.214, 1.126, 13.811], [2.484, 5.482, 10.65], [2.352, 7.379, 5.704], [8.678, 5.124, 7.597], [2.111, 1.668, 9.436], [7.178, 5.045, 14.15], [1.629, 8.667, 6.424], [1.328, 1.214, 13.579], [0.117, 7.232, 12.626], [1.349, 8.192, 9.629], [6.692, 7.863, 14.082], [1.655, 8.47, 8.051], [7.398, 9.168, 8.513], [9.623, 7.125, 11.394], [7.358, 9.373, 11.613], [2.14, 10.366, 13.85], [3.836, 0.393, 6.282], [2.869, 3.189, 7.512], [10.368, 7.65, 10.001], [0.127, 3.354, 7.816], [0.446, 7.197, 15.962], [7.943, 5.652, 6.233], [7.91, 9.407, 5.413], [6.537, 4.194, 10.938], [6.96, 10.434, 7.593], [8.368, 8.107, 11.745], [5.672, 6.67, 7.877], [6.789, 10.482, 5.972], [5.194, 10.15, 5.732], [1.624, 9.606, 10.452], [4.052, 7.325, 13.178], [5.534, 3.272, 6.638], [8.37, 4.0, 13.892], [0.074, 8.82, 5.936], [6.182, 8.06, 8.572], [6.534, 6.389, 6.546], [7.602, 4.289, 5.361], [2.514, 9.981, 6.03], [3.943, 3.288, 6.283], [3.858, 0.538, 10.518], [9.007, 8.393, 6.139], [5.26, 8.327, 13.46], [3.984, 0.674, 7.887], [2.973, 6.073, 6.451], [8.116, 2.613, 7.264], [3.692, 1.853, 5.528], [2.087, 5.388, 12.175], [1.792, 4.507, 9.548], [9.042, 3.619, 8.112], [3.614, 4.779, 5.629], [7.008, 1.477, 5.328], [4.103, 5.108, 10.705], [8.846, 6.849, 5.586], [8.902, 5.681, 11.077], [1.645, 2.445, 14.598], [8.65, 8.45, 7.737], [5.913, 5.393, 8.845], [3.748, 1.6, 9.194], [8.427, 3.404, 12.338], [8.165, 4.25, 10.978], [2.17, 0.618, 10.707], [5.298, 4.351, 9.93], [7.801, 0.002, 12.613], [4.734, 2.881, 9.429], [7.038, 2.917, 6.098], [7.471, 9.748, 10.009], [1.665, 5.462, 7.202], [5.784, 8.932, 11.936], [0.598, 5.94, 22.666], [2.339, 3.882, 17.061], [0.967, 4.017, 18.58], [8.238, 7.681, 20.657], [5.518, 0.686, 20.852], [2.427, 7.08, 10.153], [8.283, 2.429, 22.611], [1.499, 9.689, 18.808], [0.593, 2.44, 22.671], [2.879, 9.434, 15.498], [8.886, 7.642, 18.523], [7.285, 6.666, 15.581], [2.119, 7.883, 18.718], [0.591, 9.442, 22.672], [6.99, 4.18, 22.239], [5.691, 7.417, 18.301], [9.349, 9.528, 19.037], [2.926, 0.47, 16.596], [7.481, 8.15, 17.178], [4.294, 6.125, 18.845], [8.238, 4.178, 20.653], [8.282, 9.426, 22.617], [5.517, 4.186, 20.849], [1.74, 7.691, 22.243], [0.268, 0.688, 20.855], [0.286, 0.721, 18.507], [2.988, 7.697, 20.656], [1.731, 2.108, 18.561], [7.251, 6.215, 18.862], [8.238, 0.677, 20.659], [5.517, 7.689, 20.851], [4.526, 2.238, 18.96], [3.591, 2.254, 17.294], [0.266, 7.69, 20.856], [4.402, 2.436, 21.138], [6.989, 7.681, 22.242], [4.693, 9.474, 14.486], [3.085, 7.894, 16.99], [1.738, 0.69, 22.246], [8.287, 5.925, 22.612], [9.654, 2.435, 21.14], [5.373, 6.694, 16.416], [5.841, 2.434, 22.666], [3.034, 9.442, 22.616], [5.453, 1.567, 16.247], [10.155, 1.032, 16.672], [3.336, 5.665, 16.939], [10.333, 2.648, 15.518], [8.325, 4.356, 18.468], [1.59, 1.419, 11.951], [1.014, 8.561, 15.256], [6.468, 3.296, 16.175], [2.989, 4.188, 20.653], [3.039, 5.941, 22.607], [3.036, 2.444, 22.615], [9.656, 5.934, 21.14], [0.239, 7.623, 17.553], [7.637, 4.969, 16.662], [1.862, 5.854, 18.479], [9.652, 9.437, 21.143], [6.987, 0.681, 22.243], [4.939, 9.168, 18.95], [5.845, 5.934, 22.663], [4.406, 5.937, 21.134], [9.76, 5.76, 19.077], [0.268, 4.185, 20.855], [10.081, 3.956, 17.105], [9.734, 2.591, 19.118], [1.743, 4.188, 22.241], [4.401, 9.438, 21.141], [5.84, 9.434, 22.669], [2.988, 0.695, 20.659], [0.781, 5.373, 13.619], [9.526, 9.179, 13.976], [3.964, 5.558, 12.76], [8.704, 1.535, 12.813], [1.569, 6.061, 15.636], [4.653, 4.09, 16.418], [7.185, 2.808, 17.927], [2.073, 7.309, 12.79], [6.472, 0.611, 18.577], [9.897, 4.301, 14.25], [4.612, 9.268, 10.544], [5.672, 0.464, 14.833], [9.373, 7.047, 15.451]]}, "structure_after_r2SCAN": {"cell_angstrom": [10.5, 10.5, 28.0], "elements": "O O Si O O Si O O O O Si Si O Si O O Si Si Si O Si O O O Si Si O O O O Si Si O O O O Si O O O O O Si O Si Si O Si O O O O Si O O O O O O O O Si O Si Si Si O O Si O O O O O Hf O O O O O O Hf Hf Hf Hf O Hf Hf O O O O O O O Hf O Hf O O O O O O Hf O Hf Hf O O Hf O Hf O O O O O Hf Hf Hf O O Hf O O O Hf O O O Hf Hf O O Hf O O O O Hf Hf O O Li Sr Li Li O O O Li Sr O Li Li O", "tags": "1001110011011110011100101001010001101000000101000011000101100111111101012112212121111221111122222121122112221122212211111111222211122122121122221111111111111", "positions_angstrom": [[8.746, 3.31, 9.632], [4.109, 6.675, 7.457], [1.584, 4.051, 7.98], [8.344, 1.951, 14.604], [10.586, 0.365, 13.682], [2.576, 5.436, 10.645], [2.352, 7.379, 5.704], [8.678, 5.124, 7.597], [2.279, 1.62, 9.572], [7.693, 4.495, 13.89], [1.629, 8.667, 6.424], [1.713, 0.472, 13.568], [-0.048, 7.336, 12.566], [1.459, 8.066, 9.614], [7.129, 7.224, 13.954], [1.655, 8.47, 8.051], [7.398, 9.168, 8.513], [9.666, 6.892, 11.278], [7.446, 8.983, 11.518], [2.578, 9.629, 13.596], [3.836, 0.393, 6.282], [2.869, 3.189, 7.512], [10.549, 7.348, 9.926], [0.127, 3.354, 7.816], [0.932, 6.415, 15.782], [7.943, 5.652, 6.233], [7.91, 9.407, 5.413], [6.676, 4.148, 10.951], [6.96, 10.434, 7.593], [8.238, 7.633, 11.144], [5.672, 6.67, 7.877], [6.789, 10.482, 5.972], [5.194, 10.15, 5.732], [1.717, 9.485, 10.424], [4.318, 6.973, 13.525], [5.534, 3.272, 6.638], [8.747, 3.31, 13.725], [0.074, 8.82, 5.936], [6.182, 8.06, 8.572], [6.534, 6.389, 6.546], [7.602, 4.289, 5.361], [2.514, 9.981, 6.03], [3.943, 3.288, 6.283], [4.049, 0.335, 10.46], [9.007, 8.393, 6.139], [5.688, 7.824, 13.5], [3.984, 0.674, 7.887], [2.973, 6.073, 6.451], [8.116, 2.613, 7.264], [3.692, 1.853, 5.528], [2.102, 5.366, 12.157], [1.838, 4.488, 9.544], [9.042, 3.619, 8.112], [3.614, 4.779, 5.629], [7.008, 1.477, 5.328], [4.174, 4.979, 10.762], [8.846, 6.849, 5.586], [9.213, 5.31, 11.18], [1.995, 1.585, 14.732], [8.65, 8.45, 7.737], [5.913, 5.393, 8.845], [3.9, 1.52, 9.253], [8.626, 2.855, 12.134], [8.302, 3.992, 11.019], [2.373, 0.441, 10.715], [5.413, 4.311, 9.966], [7.976, -0.596, 12.697], [4.871, 2.816, 9.449], [7.038, 2.917, 6.098], [7.465, 9.733, 10.025], [1.665, 5.462, 7.202], [5.915, 8.47, 11.929], [1.088, 5.12, 22.447], [2.862, 3.14, 16.964], [1.472, 3.269, 18.418], [8.729, 6.861, 20.439], [6.008, -0.134, 20.634], [2.629, 7.019, 10.097], [8.773, 1.609, 22.393], [1.956, 8.923, 18.639], [1.083, 1.62, 22.452], [3.413, 8.601, 15.218], [9.418, 6.837, 18.28], [7.724, 5.898, 15.418], [2.67, 7.165, 18.5], [1.081, 8.622, 22.454], [7.481, 3.36, 22.02], [6.199, 6.634, 18.147], [9.834, 8.704, 18.822], [3.344, -0.414, 16.375], [7.93, 7.442, 17.03], [4.833, 5.289, 18.634], [8.729, 3.358, 20.435], [8.773, 8.606, 22.399], [6.008, 3.365, 20.63], [2.231, 6.871, 22.025], [0.758, -0.132, 20.636], [0.696, -0.098, 18.314], [3.479, 6.877, 20.438], [2.138, 1.284, 18.24], [7.784, 5.412, 18.605], [8.729, -0.143, 20.44], [6.008, 6.869, 20.632], [4.955, 1.41, 18.705], [3.981, 1.402, 17.068], [0.756, 6.87, 20.638], [4.893, 1.616, 20.92], [7.479, 6.861, 22.023], [5.309, 9.039, 14.503], [3.562, 7.095, 16.721], [2.229, -0.13, 22.028], [8.778, 5.105, 22.394], [10.144, 1.615, 20.922], [5.868, 5.904, 16.265], [6.332, 1.614, 22.447], [3.524, 8.622, 22.398], [5.916, 0.757, 16.077], [10.368, 0.137, 16.482], [3.848, 4.888, 16.781], [10.626, 1.833, 15.436], [8.809, 3.555, 18.258], [1.977, 1.131, 12.08], [1.468, 7.721, 14.943], [6.857, 2.49, 16.069], [3.48, 3.368, 20.434], [3.529, 5.12, 22.389], [3.526, 1.624, 22.396], [10.146, 5.114, 20.921], [0.797, 6.897, 17.354], [8.105, 4.137, 16.406], [2.366, 5.124, 18.306], [10.142, 8.617, 20.925], [7.478, -0.14, 22.025], [5.272, 8.326, 18.749], [6.336, 5.114, 22.444], [4.896, 5.117, 20.916], [10.281, 4.938, 18.848], [0.758, 3.365, 20.636], [10.561, 3.173, 16.921], [10.218, 1.787, 18.901], [2.234, 3.368, 22.023], [4.892, 8.618, 20.923], [6.331, 8.614, 22.451], [3.479, -0.126, 20.441], [1.32, 4.448, 13.732], [9.637, 8.716, 14.418], [3.895, 5.374, 12.862], [9.055, 0.883, 12.667], [1.989, 5.229, 15.428], [5.082, 3.311, 16.129], [7.627, 2.022, 17.804], [1.716, 7.188, 13.044], [6.874, -0.216, 18.33], [10.305, 3.43, 14.054], [4.55, 8.966, 10.776], [6.41, -0.044, 14.453], [9.816, 6.265, 15.424]]}, "run_times": ["melt and quench of 2 cells with the learned potential PET-MAD, 64 runs (157 atoms): 3,216 to 5,076 s each on 4 vCPUs (AMD EPYC).", "r²SCAN relaxation, 128 runs (157 atoms): 80 to 782 s each on 16 vCPUs (AMD EPYC, Intel Xeon).", "HSE06 single point, 4 runs (157 atoms): 375 to 654 s each on 16 vCPUs (AMD EPYC)."]}